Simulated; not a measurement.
{"formula": "ZnCr2O7", "space_group": "P2_1", "property": "Raman spectrum", "method": {"name": "harmonic modes at Γ, from force constants, Born charges and Raman tensors by perturbation theory in r²SCAN, with Placzek's formula for a powder's areas at 532 nm and 300 K, off resonance", "program": "The DFT code, with our own scripts for the modes, their symmetries and their areas", "known_error": "In our tests on 40 insulators, half of 110 measured Raman lines were met within 1.4%, and nine in ten within 7%; the line of largest area was the one that is measured strongest in 8 of 10 crystals (whose spectra we took from memory), and no efficiency was set against a measured one."}, "notes": ["Strongest means of largest area. Widths aren't calculated, and a narrow line may stand taller.", "Only a few kinds of bond are examined in naming a mode's motion, so it may also stretch others.", "Stability away from Γ wasn't calculated.", "The remaining notes are on the crystal's structure and ground state.", "In a chromate or an alkali metal's vanadate, the gap in r²SCAN can be too wide, as four were by 15 to 23% in our tests."], "caution": "Some of these results are doubtful; see the notes after them.", "structure": {"cell": {"a": 6.344, "b": 8.039, "c": 6.43, "beta": 102.32}, "sites": [["Zn", "2a", -0.0373, 0, 0.3505], ["Cr", "2a", 0.0721, 0.9154, 0.8497], ["Cr", "2a", 0.4414, 0.9986, 0.2565], ["O", "2a", 0.0547, 0.7337, 0.7392], ["O", "2a", 0.0014, 0.0565, 0.668], ["O", "2a", 0.0742, 0.4267, -0.0243], ["O", "2a", 0.2636, 0.9302, 0.3863], ["O", "2a", 0.3234, 0.4094, 0.6625], ["O", "2a", 0.3353, 0.9484, 0.9877], ["O", "2a", 0.4612, 0.1923, 0.2747]], "relaxed_in": "r²SCAN", "starting_structure": "a calculated one from the Alexandria database"}, "values": {"lines_allowed_by_symmetry": 57, "strongest_line_cm-1": 988, "strongest_line_percent_of_area": 13, "strongest_line_efficiency_1e-9_per_cm_per_sr": 220, "total_efficiency_1e-9_per_cm_per_sr": 1700, "lines": [{"frequency_cm-1": 30, "symmetry": "A", "area_percent_of_strongest": null, "kinetic_energy_and_motion": "O 49%, Zn 29%, Cr 22%"}, {"frequency_cm-1": 35, "symmetry": "B", "area_percent_of_strongest": null, "kinetic_energy_and_motion": "O 72%, Zn 15%"}, {"frequency_cm-1": 40, "symmetry": "A", "area_percent_of_strongest": null, "kinetic_energy_and_motion": "O 42%, Cr 29%, Zn 28%"}, {"frequency_cm-1": 63, "symmetry": "B", "area_percent_of_strongest": 16, "kinetic_energy_and_motion": "O 72%, Cr 26%"}, {"frequency_cm-1": 72, "symmetry": "A", "area_percent_of_strongest": "<1", "kinetic_energy_and_motion": "O 68%, Cr 28%"}, {"frequency_cm-1": 77, "symmetry": "A", "area_percent_of_strongest": 14, "kinetic_energy_and_motion": "O 66%, Cr 31%; turns Cr₂O₇ groups"}, {"frequency_cm-1": 81, "symmetry": "B", "area_percent_of_strongest": 3, "kinetic_energy_and_motion": "O 73%"}, {"frequency_cm-1": 97, "symmetry": "A", "area_percent_of_strongest": 18, "kinetic_energy_and_motion": "O 70%, Cr 25%; turns Cr₂O₇ groups"}, {"frequency_cm-1": 99, "symmetry": "B", "area_percent_of_strongest": 2, "kinetic_energy_and_motion": "O 73%, Cr 22%; turns Cr₂O₇ groups"}, {"frequency_cm-1": 115, "symmetry": "B", "area_percent_of_strongest": 2, "kinetic_energy_and_motion": "O 43%, Zn 37%, Cr 19%"}, {"frequency_cm-1": 118, "symmetry": "A", "area_percent_of_strongest": 1, "kinetic_energy_and_motion": "O 56%, Zn 38%"}, {"frequency_cm-1": 126, "symmetry": "B", "area_percent_of_strongest": 4, "kinetic_energy_and_motion": "O 59%, Cr 23%, Zn 19%"}, {"frequency_cm-1": 131, "symmetry": "A", "area_percent_of_strongest": 24, "kinetic_energy_and_motion": "O 45%, Zn 39%, Cr 17%"}, {"frequency_cm-1": 140, "symmetry": "B", "area_percent_of_strongest": 2, "kinetic_energy_and_motion": "Zn 47%, O 39%"}, {"frequency_cm-1": 161, "symmetry": "A", "area_percent_of_strongest": 3, "kinetic_energy_and_motion": "O 75%"}, {"frequency_cm-1": 171, "symmetry": "B", "area_percent_of_strongest": 2, "kinetic_energy_and_motion": "Zn 45%, O 42%"}, {"frequency_cm-1": 181, "symmetry": "A", "area_percent_of_strongest": 9, "kinetic_energy_and_motion": "Zn 55%, O 34%"}, {"frequency_cm-1": 217, "symmetry": "A", "area_percent_of_strongest": 6, "kinetic_energy_and_motion": "O 81%; bends Cr₂O₇ groups"}, {"frequency_cm-1": 225, "symmetry": "B", "area_percent_of_strongest": 4, "kinetic_energy_and_motion": "O 86%; bends Cr₂O₇ groups"}, {"frequency_cm-1": 238, "symmetry": "A", "area_percent_of_strongest": 13, "kinetic_energy_and_motion": "O 79%, Cr 16%; bends Cr₂O₇ groups"}, {"frequency_cm-1": 243, "symmetry": "B", "area_percent_of_strongest": 21, "kinetic_energy_and_motion": "O 81%, Cr 19%; bends Cr₂O₇ groups"}, {"frequency_cm-1": 246, "symmetry": "A", "area_percent_of_strongest": 17, "kinetic_energy_and_motion": "O 77%, Cr 17%; bends Cr₂O₇ groups"}, {"frequency_cm-1": 246, "symmetry": "B", "area_percent_of_strongest": 11, "kinetic_energy_and_motion": "O 67%, Cr 20%; bends Cr₂O₇ groups"}, {"frequency_cm-1": 284, "symmetry": "B", "area_percent_of_strongest": 10, "kinetic_energy_and_motion": "O 71%, Cr 19%; bends Cr₂O₇ groups"}, {"frequency_cm-1": 284, "symmetry": "A", "area_percent_of_strongest": 26, "kinetic_energy_and_motion": "O 72%, Cr 23%; bends Cr₂O₇ groups"}, {"frequency_cm-1": 329, "symmetry": "A", "area_percent_of_strongest": 3, "kinetic_energy_and_motion": "O 95%; bends Cr₂O₇ groups"}, {"frequency_cm-1": 332, "symmetry": "B", "area_percent_of_strongest": 11, "kinetic_energy_and_motion": "O 93%; bends Cr₂O₇ groups"}, {"frequency_cm-1": 353, "symmetry": "B", "area_percent_of_strongest": 3, "kinetic_energy_and_motion": "O 65%, Cr 28%; bends Cr₂O₇ groups"}, {"frequency_cm-1": 354, "symmetry": "A", "area_percent_of_strongest": 5, "kinetic_energy_and_motion": "O 60%, Cr 29%; bends Cr₂O₇ groups"}, {"frequency_cm-1": 356, "symmetry": "A", "area_percent_of_strongest": 4, "kinetic_energy_and_motion": "O 85%, Cr 15%; bends Cr₂O₇ groups"}, {"frequency_cm-1": 367, "symmetry": "A", "area_percent_of_strongest": 6, "kinetic_energy_and_motion": "O 70%, Cr 25%; bends Cr₂O₇ groups"}, {"frequency_cm-1": 367, "symmetry": "B", "area_percent_of_strongest": 3, "kinetic_energy_and_motion": "O 68%, Cr 24%; bends Cr₂O₇ groups"}, {"frequency_cm-1": 375, "symmetry": "A", "area_percent_of_strongest": 26, "kinetic_energy_and_motion": "O 87%; bends Cr₂O₇ groups"}, {"frequency_cm-1": 378, "symmetry": "B", "area_percent_of_strongest": 3, "kinetic_energy_and_motion": "O 85%, Cr 15%; bends Cr₂O₇ groups"}, {"frequency_cm-1": 382, "symmetry": "B", "area_percent_of_strongest": 6, "kinetic_energy_and_motion": "O 85%; bends Cr₂O₇ groups"}, {"frequency_cm-1": 414, "symmetry": "B", "area_percent_of_strongest": 16, "kinetic_energy_and_motion": "O 86%; bends Cr₂O₇ groups"}, {"frequency_cm-1": 417, "symmetry": "A", "area_percent_of_strongest": 31, "kinetic_energy_and_motion": "O 85%; bends Cr₂O₇ groups"}, {"frequency_cm-1": 418, "symmetry": "A", "area_percent_of_strongest": 3, "kinetic_energy_and_motion": "O 86%; bends Cr₂O₇ groups"}, {"frequency_cm-1": 420, "symmetry": "B", "area_percent_of_strongest": 6, "kinetic_energy_and_motion": "O 80%; bends Cr₂O₇ groups"}, {"frequency_cm-1": 455, "symmetry": "A", "area_percent_of_strongest": 17, "kinetic_energy_and_motion": "O 90%; bends Cr₂O₇ groups"}, {"frequency_cm-1": 459, "symmetry": "B", "area_percent_of_strongest": 3, "kinetic_energy_and_motion": "O 88%; bends Cr₂O₇ groups"}, {"frequency_cm-1": 585, "symmetry": "B", "area_percent_of_strongest": 1, "kinetic_energy_and_motion": "O 57%, Cr 43%; stretches Cr–O symmetrically"}, {"frequency_cm-1": 587, "symmetry": "A", "area_percent_of_strongest": 8, "kinetic_energy_and_motion": "O 56%, Cr 44%; stretches Cr–O symmetrically"}, {"frequency_cm-1": 774, "symmetry": "A", "area_percent_of_strongest": 17, "kinetic_energy_and_motion": "O 76%, Cr 24%; stretches Cr–O antisymmetrically"}, {"frequency_cm-1": 778, "symmetry": "B", "area_percent_of_strongest": 1, "kinetic_energy_and_motion": "O 76%, Cr 24%; stretches Cr–O antisymmetrically"}, {"frequency_cm-1": 919, "symmetry": "A", "area_percent_of_strongest": 20, "kinetic_energy_and_motion": "O 86%; stretches Cr–O"}, {"frequency_cm-1": 929, "symmetry": "B", "area_percent_of_strongest": 5, "kinetic_energy_and_motion": "O 93%; stretches Cr–O"}, {"frequency_cm-1": 934, "symmetry": "A", "area_percent_of_strongest": 17, "kinetic_energy_and_motion": "O 67%, Cr 33%; stretches Cr–O antisymmetrically"}, {"frequency_cm-1": 937, "symmetry": "B", "area_percent_of_strongest": 8, "kinetic_energy_and_motion": "O 69%, Cr 31%; stretches Cr–O antisymmetrically"}, {"frequency_cm-1": 954, "symmetry": "A", "area_percent_of_strongest": 87, "kinetic_energy_and_motion": "O 76%, Cr 24%; stretches Cr–O"}, {"frequency_cm-1": 958, "symmetry": "B", "area_percent_of_strongest": 34, "kinetic_energy_and_motion": "O 80%, Cr 20%; stretches Cr–O"}, {"frequency_cm-1": 976, "symmetry": "A", "area_percent_of_strongest": 47, "kinetic_energy_and_motion": "O 70%, Cr 30%; stretches Cr–O antisymmetrically"}, {"frequency_cm-1": 982, "symmetry": "B", "area_percent_of_strongest": 35, "kinetic_energy_and_motion": "O 74%, Cr 26%; stretches Cr–O"}, {"frequency_cm-1": 988, "symmetry": "A", "area_percent_of_strongest": 100, "kinetic_energy_and_motion": "O 85%, Cr 15%; stretches Cr–O"}, {"frequency_cm-1": 1031, "symmetry": "B", "area_percent_of_strongest": 8, "kinetic_energy_and_motion": "O 72%, Cr 28%; stretches Cr–O antisymmetrically"}, {"frequency_cm-1": 1064, "symmetry": "A", "area_percent_of_strongest": 16, "kinetic_energy_and_motion": "O 73%, Cr 27%; stretches Cr–O antisymmetrically"}, {"frequency_cm-1": 1079, "symmetry": "B", "area_percent_of_strongest": 5, "kinetic_energy_and_motion": "O 72%, Cr 28%; stretches Cr–O antisymmetrically"}], "optical_modes_by_where_symmetry_allows_them": {"Raman and infrared": "29A + 28B"}, "mean_electronic_permittivity": 3.33}, "ground_state": {"method": "r²SCAN", "program": "dft", "energy_above_hull_meV_per_atom": 49, "magnetic_order": "none"}, "notes_on_the_results": {"notes": ["Its lines under 50 cm⁻¹ aren't counted among the strongest, in the shares or in the efficiencies. They lie close to the laser's own line, and their areas go nearly as the inverse square of an unsure frequency. As calculated, and in percent of the strongest line above 50 cm⁻¹, those areas are 2 at 30, 42 at 35 and 8 at 40 cm⁻¹.", "The line at 954 cm⁻¹ is 87% as strong as the strongest, so a small error could make them change places.", "In the vibration at 988 cm⁻¹, with the largest move of an atom taken as 0.1 Å, the first-order changes of length include −0.02 to +0.12 Å for Cr–O (1.56 to 1.76 Å long, and changing most at 1.62) and −0.10 to −0.01 Å for Zn–O (1.94 to 2.14 Å long, and changing most at 1.96).", "For the three strongest lines above 50 cm⁻¹, the sites with at least 15% of the kinetic energy are: O1 (65%) in the A line at 988 cm⁻¹; O2 (27%), O5 (24%) and Cr1 (20%) in the A line at 954 cm⁻¹; O3 (62%) and Cr1 (28%) in the A line at 976 cm⁻¹. An element's sites are numbered in the structure's order.", "With a least direct gap of only 2.62 eV in r²SCAN, the Raman strengths are rough, and in our test a gap of 1.2 eV gave ZnO the wrong strongest line. They grow fast as a gap narrows, so any error in the gap shows in them, and a laser of 2.33 eV that is near the real gap, or above it, gives other strengths, by resonance.", "Polar modes are given at their transverse frequencies, with only the Raman area that is scattered within about 15 cm⁻¹ of those. Their longitudinal and oblique waves scatter at other frequencies, up to 1085 cm⁻¹, and are left out of the lines, the total and the shares.", "The remaining notes are on the crystal's structure and ground state.", "The crystal's relaxation moved far from the starting structure."]}, "run_times": {"this_property": ["r²SCAN DFPT Γ-point phonons, permittivity and Born charges with their ground state (20 atoms, 60 k-points, further k-points of its own for the field's response): 1.9 min on 16 vCPUs (Intel Xeon).", "r²SCAN DFPT Raman tensors and χ⁽²⁾ with their ground state (20 atoms, 48 k-points, further k-points of its own for the field's response): 2.8 min on 16 vCPUs (Intel Xeon).", "Together these used 75 vCPU-minutes."]}}